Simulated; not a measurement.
{"material": "amorphous Ga₀.₆Ta₀.₄O₁.₉ on monolayer MoSe₂", "family": "amorphous insulators on monolayer channels", "design": {"channel": "MoSe2", "host": "Ga", "guest": "Ta", "share": 0.4, "nitrogen": 0}, "what": "one cell of amorphous Ga₀.₆Ta₀.₄O₁.₉", "formula": "Ga23Ta15O72", "method": "Quenched from the melt with the learned potential PET-MAD, which also gave the vibrations, and relaxed with its cell in r²SCAN (our DFT code). The gap with vibrations is from one snapshot, so its difference from the gap at rest is noisy. A gap is at Γ. It passes over one filled level for every 20 anions, and up to as many empty ones that are spread over fewer than ten atoms. The optical permittivity is from r²SCAN in VASP.", "check_against_measurements": {"summary": "This method failed its check, against 20 barriers for holes by photoemission on MoS₂ and WS₂ of one or more layers. A change of insulator was 1.31 eV off (root mean square), where 0.5 was allowed and predicting no change gives 1.28. The values were 1.0 eV off, and the worst, one each of TiO₂ and ZnO, 2.5 eV. Three changes of channel on silica were 0.95 eV off, against 0.57. Six conduction edges by internal photoemission were from 0.4 eV too low to 1.4 eV too high. These figures are from before hydrogen was tethered to the anions in the melt. The channel's gap, which the barrier for electrons subtracts, is unchecked, as are the density, the permittivity and the bonds.", "properties": {}}, "caveats": ["By our own rule, a cell is partly crystallised if its cations' strongest Bragg peak is over half a perfect crystal's. Glassy ones have 0.15 to 0.4 of it, and some lie between.", "The hybrid's gaps of these glasses can miss those of real films by about 2 eV either way. Silica's is 9.9 eV against a measured 8.9 (Afanas'ev and Stesmans, 2000)."], "quench_ps": 14.7, "partly_crystallised": false, "density_g_cm3": 5.696, "optical_permittivity_zz": 3.408, "gap_ev": {"r2scan": 3.571, "hse06": 4.716, "dielectric_dependent_pbe0": 5.905, "dielectric_dependent_pbe0_with_vibrations": 5.784}, "cations": {"Ga": {"anions_around": 4.391, "median_bond_angstrom": 1.874}, "Ta": {"anions_around": 5.733, "median_bond_angstrom": 1.96}}, "largest_force_left_ev_angstrom": 0.038, "structure_from_learned_potential": {"lattice_angstrom": [[11.666, 0.0, 0.0], [0.0, 11.666, 0.0], [0.0, 0.0, 11.666]], "sites_fractional": [["Ga", 0.594, 0.2181, 0.1633], ["O", 0.7322, 0.4726, 0.0311], ["O", 0.3781, 0.2203, 0.6169], ["Ga", 0.0734, 0.5764, 0.8229], ["O", 0.9884, 0.2061, 0.382], ["O", 0.9156, 0.5808, 0.8716], ["O", 0.3409, 0.1074, 0.9258], ["Ta", 0.2953, 0.7559, 0.4481], ["O", 0.4881, 0.6217, 0.1793], ["O", 0.0263, 0.2888, 0.5793], ["O", 0.3366, 0.6874, 0.0446], ["O", 0.1155, 0.7446, 0.4174], ["O", 0.1883, 0.8706, 0.5922], ["O", 0.7977, 0.2328, 0.6821], ["Ta", 0.6318, 0.0806, 0.4202], ["Ga", 0.4667, 0.1988, 0.9431], ["O", 0.1442, 0.3419, 0.2505], ["O", 0.8169, 0.3586, 0.4769], ["Ga", 0.4731, 0.8915, 0.8485], ["Ga", 0.3225, 0.6082, 0.1917], ["O", 0.084, 0.4196, 0.832], ["Ga", 0.7253, 0.1569, 0.8022], ["Ga", 0.2544, 0.7204, 0.9144], ["O", 0.7868, 0.0131, 0.7499], ["Ta", 0.8563, 0.5131, 0.4313], ["O", 0.9227, 0.32, 0.064], ["O", 0.0997, 0.705, 0.9548], ["O", 0.7168, 0.6165, 0.8124], ["O", 0.9297, 0.4215, 0.2841], ["Ta", 0.0491, 0.6371, 0.0945], ["Ta", 0.8215, 0.4076, 0.1611], ["O", 0.8872, 0.6687, 0.3608], ["O", 0.1488, 0.9963, 0.8051], ["O", 0.9301, 0.0597, 0.5759], ["Ga", 0.316, 0.5574, 0.6769], ["Ga", 0.8901, 0.1433, 0.013], ["O", 0.5606, 0.9403, 0.3881], ["Ta", 0.8847, 0.2254, 0.5498], ["O", 0.7051, 0.914, 0.1402], ["O", 0.0184, 0.6505, 0.6931], ["O", 0.6343, 0.7063, 0.3717], ["Ta", 0.0679, 0.3491, 0.3885], ["Ga", 0.239, 0.3583, 0.8285], ["O", 0.2097, 0.3374, 0.4622], ["O", 0.7328, 0.5091, 0.284], ["Ga", 0.9238, 0.0714, 0.3223], ["Ga", 0.4376, 0.4315, 0.0089], ["Ta", 0.506, 0.6947, 0.0224], ["Ta", 0.1743, 0.1033, 0.9248], ["O", 0.7913, 0.1216, 0.4111], ["Ga", 0.0291, 0.3328, 0.9491], ["O", 0.384, 0.3463, 0.8885], ["O", 0.947, 0.8205, 0.5345], ["Ta", 0.9723, 0.8016, 0.3525], ["Ga", 0.0903, 0.7346, 0.5837], ["Ga", 0.7874, 0.8956, 0.8677], ["O", 0.8924, 0.5841, 0.1068], ["Ga", 0.6343, 0.6215, 0.2399], ["O", 0.3397, 0.6533, 0.3408], ["O", 0.1397, 0.0232, 0.0475], ["O", 0.2367, 0.5968, 0.8168], ["O", 0.2387, 0.6551, 0.5753], ["O", 0.7551, 0.1836, 0.9499], ["O", 0.9843, 0.7882, 0.1776], ["O", 0.4759, 0.8632, 0.0224], ["O", 0.8485, 0.8097, 0.7426], ["O", 0.1908, 0.1058, 0.545], ["O", 0.4396, 0.7849, 0.52], ["O", 0.5618, 0.1726, 0.8086], ["O", 0.5865, 0.12, 0.5642], ["O", 0.1624, 0.6357, 0.2015], ["O", 0.5642, 0.1727, 0.3111], ["Ta", 0.8486, 0.9303, 0.617], ["O", 0.8547, 0.9096, 0.3008], ["O", 0.8293, 0.7783, 0.9888], ["Ta", 0.2232, 0.2516, 0.6059], ["O", 0.8197, 0.5798, 0.5732], ["O", 0.5103, 0.5521, 0.9483], ["O", 0.6322, 0.9397, 0.8885], ["O", 0.5439, 0.1044, 0.066], ["O", 0.7342, 0.281, 0.1906], ["O", 0.5134, 0.3074, 0.0616], ["O", 0.7219, 0.925, 0.5214], ["O", 0.0891, 0.4864, 0.0498], ["O", 0.0138, 0.4919, 0.462], ["O", 0.9035, 0.0666, 0.1611], ["O", 0.4681, 0.5619, 0.6721], ["O", 0.6627, 0.6827, 0.0854], ["Ga", 0.169, 0.9813, 0.4618], ["Ga", 0.2604, 0.9347, 0.7215], ["O", 0.042, 0.9676, 0.3711], ["O", 0.5246, 0.7397, 0.8547], ["O", 0.1889, 0.2207, 0.7649], ["O", 0.3298, 0.4617, 0.1247], ["Ga", 0.5753, 0.6472, 0.7359], ["O", 0.4202, 0.9814, 0.7195], ["Ga", 0.4801, 0.1264, 0.6813], ["Ga", 0.5957, 0.9642, 0.0423], ["Ta", 0.7854, 0.6123, 0.9696], ["Ga", 0.1951, 0.3833, 0.1146], ["O", 0.1838, 0.286, 0.9924], ["O", 0.3181, 0.8324, 0.8313], ["O", 0.8767, 0.9787, 0.9753], ["O", 0.2815, 0.9029, 0.3852], ["Ga", 0.8522, 0.6485, 0.7137], ["O", 0.0097, 0.1773, 0.9149], ["O", 0.2558, 0.4133, 0.6764], ["Ta", 0.861, 0.9016, 0.1217], ["Ta", 0.595, 0.8058, 0.4854], ["O", 0.6404, 0.7441, 0.6267]]}, "structure_after_r2scan": {"lattice_angstrom": [[11.803, 0.142, -0.12], [0.142, 11.974, 0.095], [-0.12, 0.095, 11.287]], "sites_fractional": [["Ga", 0.6086, 0.2189, 0.1583], ["O", 0.7266, 0.4824, 0.0348], ["O", 0.3802, 0.2188, 0.6133], ["Ga", 0.0723, 0.5624, 0.8331], ["O", 0.9872, 0.2048, 0.3723], ["O", 0.9157, 0.5894, 0.8725], ["O", 0.3435, 0.117, 0.9359], ["Ta", 0.2966, 0.7601, 0.4505], ["O", 0.4875, 0.6077, 0.1832], ["O", 0.0313, 0.2755, 0.5767], ["O", 0.3341, 0.6911, 0.0508], ["O", 0.1175, 0.7467, 0.4209], ["O", 0.1853, 0.8732, 0.5963], ["O", 0.8001, 0.2257, 0.6797], ["Ta", 0.6386, 0.0732, 0.4218], ["Ga", 0.4677, 0.205, 0.9437], ["O", 0.1328, 0.3519, 0.2359], ["O", 0.8261, 0.3579, 0.4796], ["Ga", 0.4712, 0.884, 0.8474], ["Ga", 0.3209, 0.6029, 0.1933], ["O", 0.0722, 0.4112, 0.8086], ["Ga", 0.7208, 0.1552, 0.7983], ["Ga", 0.2483, 0.72, 0.9132], ["O", 0.7767, 0.0109, 0.7479], ["Ta", 0.8613, 0.511, 0.4353], ["O", 0.9285, 0.3484, 0.0489], ["O", 0.1011, 0.7326, 0.9635], ["O", 0.7183, 0.6193, 0.8134], ["O", 0.9304, 0.4244, 0.2837], ["Ta", 0.0494, 0.6501, 0.0937], ["Ta", 0.8245, 0.4083, 0.1548], ["O", 0.8955, 0.6646, 0.3662], ["O", 0.1575, 0.9961, 0.8226], ["O", 0.9346, 0.0545, 0.5834], ["Ga", 0.3166, 0.5519, 0.6832], ["Ga", 0.8934, 0.1223, 0.0026], ["O", 0.5601, 0.9433, 0.3822], ["Ta", 0.8889, 0.2203, 0.5467], ["O", 0.6984, 0.9151, 0.1441], ["O", 0.0249, 0.6535, 0.6996], ["O", 0.6328, 0.708, 0.3692], ["Ta", 0.0634, 0.3457, 0.3802], ["Ga", 0.2346, 0.355, 0.8259], ["O", 0.2082, 0.3297, 0.4529], ["O", 0.7388, 0.5087, 0.2885], ["Ga", 0.9263, 0.0698, 0.3227], ["Ga", 0.4362, 0.4321, 0.0102], ["Ta", 0.4997, 0.692, 0.0249], ["Ta", 0.1814, 0.1097, 0.9342], ["O", 0.7967, 0.1191, 0.4144], ["Ga", 0.0186, 0.3222, 0.9245], ["O", 0.3807, 0.3461, 0.89], ["O", 0.9476, 0.8204, 0.5397], ["Ta", 0.9698, 0.7984, 0.3624], ["Ga", 0.0989, 0.7361, 0.5932], ["Ga", 0.7748, 0.8923, 0.8673], ["O", 0.8985, 0.5868, 0.1047], ["Ga", 0.633, 0.6136, 0.2442], ["O", 0.3382, 0.6608, 0.3403], ["O", 0.1469, 0.0478, 0.0698], ["O", 0.2326, 0.5901, 0.8256], ["O", 0.246, 0.6619, 0.5841], ["O", 0.7625, 0.1845, 0.9481], ["O", 0.9807, 0.7894, 0.1805], ["O", 0.4711, 0.8606, 0.0248], ["O", 0.8463, 0.8104, 0.7456], ["O", 0.2001, 0.1007, 0.5453], ["O", 0.4419, 0.7911, 0.5181], ["O", 0.5609, 0.1738, 0.8076], ["O", 0.587, 0.1108, 0.5667], ["O", 0.1585, 0.6221, 0.2062], ["O", 0.5776, 0.1702, 0.3089], ["Ta", 0.85, 0.9314, 0.6194], ["O", 0.8523, 0.9057, 0.3066], ["O", 0.8182, 0.7793, 0.9957], ["Ta", 0.226, 0.2464, 0.6], ["O", 0.8245, 0.5783, 0.5789], ["O", 0.4971, 0.5548, 0.9464], ["O", 0.6236, 0.9381, 0.8886], ["O", 0.5517, 0.1082, 0.0633], ["O", 0.7457, 0.2816, 0.1866], ["O", 0.522, 0.3118, 0.0606], ["O", 0.7249, 0.9235, 0.5166], ["O", 0.1001, 0.515, 0.0153], ["O", 0.0173, 0.4818, 0.4666], ["O", 0.8987, 0.0585, 0.1593], ["O", 0.4668, 0.5647, 0.6741], ["O", 0.6561, 0.6813, 0.0884], ["Ga", 0.1676, 0.9811, 0.4607], ["Ga", 0.2589, 0.9372, 0.7261], ["O", 0.0395, 0.9652, 0.3716], ["O", 0.5291, 0.7381, 0.8565], ["O", 0.192, 0.2185, 0.7639], ["O", 0.3241, 0.4619, 0.1221], ["Ga", 0.5759, 0.6462, 0.7348], ["O", 0.4156, 0.9827, 0.7234], ["Ga", 0.478, 0.1206, 0.6814], ["Ga", 0.5833, 0.9633, 0.0467], ["Ta", 0.7838, 0.618, 0.9748], ["Ga", 0.1837, 0.4018, 0.0989], ["O", 0.1748, 0.2956, 0.9831], ["O", 0.3194, 0.8226, 0.8247], ["O", 0.8739, 0.9692, 0.9712], ["O", 0.2762, 0.9018, 0.3818], ["Ga", 0.8601, 0.6522, 0.7179], ["O", 0.0087, 0.1707, 0.9112], ["O", 0.2589, 0.4114, 0.6724], ["Ta", 0.852, 0.898, 0.1264], ["Ta", 0.5946, 0.8088, 0.481], ["O", 0.639, 0.7474, 0.6286]]}, "run_times": ["r²SCAN and HSE06 on the channel in our DFT code, 2 runs (3 to 12 atoms): 10 to 58 s each on 16 vCPUs (AMD EPYC).", "melt, quench and vibrations of the glass with PET-MAD, 6 runs (110 atoms): 1,133 to 1,298 s each on 4 vCPUs (Intel Xeon).", "r²SCAN relaxation of the glass in our DFT code, 6 runs (110 atoms): 248 to 396 s each on 16 vCPUs (AMD EPYC, Intel Xeon).", "levels of the glass in our DFT code, once with HSE06 and twice with dielectric-dependent PBE0, 6 runs (110 atoms): 344 to 570 s each on 16 vCPUs (AMD EPYC).", "melt and quench of the film with PET-MAD, 16 runs (140 atoms): 1,173 to 3,253 s each on 4 vCPUs (AMD EPYC, Intel Xeon).", "relaxation of the sheet on the film with PET-MAD and D3, 16 runs (176 atoms): 311 to 1,115 s each on 4 vCPUs (AMD EPYC, Intel Xeon).", "r²SCAN+rVV10 relaxation of the stack in our DFT code, 16 runs (176 atoms): 82 to 268 s each on 16 vCPUs (AMD EPYC, Intel Xeon)."]}